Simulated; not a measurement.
{"material": "amorphous SiO₂/largely crystalline HfO₂ with an oxide layer of 50% Dy and 50% Ra, at 3.6×10¹⁴ cations/cm²", "family": "thinner and thicker dipole layers between amorphous silica and largely crystalline hafnia", "design": {"dopant": "Ra", "codopant": "Dy", "share": 50, "cations": 4}, "added_cations_1e14_per_cm2": {"Dy": 1.81, "Ra": 1.81}, "method": "Learned potentials made this structure. NEP89 quenched the two films, and PET-MAD relaxed them, and then, with every mass set to 25 u, melted the middle of the stack at 5000 K, held it at 3200 K for 4.5 ps, cooled it to 1400 K in 9 ps and then to 100 K, and relaxed it. r²SCAN in our DFT code at 500 eV (PAW, Γ point, dipole correction) then relaxed it for up to 12 steps, towards 0.12 eV/Å. Atoms tagged 0 stayed where the potentials put them, and those tagged 2 moved as one body. The undoped stacks' and crystalline oxides' values were calculated beforehand in our DFT code, with the same PAW files. A threshold shift is the vacuum step of a blank, which is the same stack with a layer of HfO₂, less this stack's. The learned potential is poor for open 4f shells, so it melted Y in place of Dy, and only the DFT relaxation tells the two apart. There Dy is trivalent, with its 4f electrons held in the core, so their levels are left out of the gap. The blank's layer has as many cations as this one. What HSE06 adds to the blank is taken from a blank with eight. No cell was tested for whether bonds still join the silica to the hafnia.", "check_against_measurements": "At this dose the method failed its check. With La, Al and Y, mean shifts from the blank were 0.165 V off, where predicting no shift gives 0.166, though the three came out in the measured order. From the stack with no layer, which wasn't the check's zero, they were 0.05 V off. The measured values were interpolated or scaled from other doses, and the other elements and quantities are unchecked at this one. Measured with Dy alone, in other stacks: about −0.25 V from a 1 nm cap, of which an unknown share reached the interface (Van Elshocht et al., Journal of Vacuum Science and Technology B 27, 209, 2009). No measured shift was compared for Ra.", "limits": "There is no silicon channel, gate metal or fixed charge, and the layer was put at the interface by hand. The potentials have no explicit long-range electrostatics. PET-MAD's energies favour large dipoles more than r²SCAN's do, so it probably exaggerates differences between layers. The slab's free faces can set its gap. The melt's height is fixed by an assumed volume for each oxide, which the added thickness mostly repeats.", "note": "This is one small glass. Its step scatters from glass to glass by 0.6 to 1.2 V, depending on the layer, so only the mean of many is a prediction. A state's shares are as our DFT code divides it among the atoms, and another division would give other shares.", "caution": "Some of these results are doubtful; see the notes after them.", "zero_of_the_shifts": "The blank only adds HfO₂ to HfO₂, which should shift nothing, yet its vacuum step lies 0.21 ± 0.05 V from that of the stack with no layer, for an unknown cause. So the zero of these shifts is unsure by about that much, and those from the blank were mostly more negative than the measured ones.", "threshold_shift_of_all_cells_V": {"mean": -0.518, "standard_error": 0.079, "cells": 128, "mean_from_the_stack_with_no_layer": -0.305}, "r2SCAN": {"vacuum_step_hafnia_less_silica_eV": -0.822, "slab_gap_eV": 3.922, "highest_filled_state_shares": {"O": 0.94, "Si": 0.0, "Hf": 0.06, "Ra": 0.0, "Dy": 0.0}, "lowest_empty_state_shares": {"O": 0.4, "Si": 0.0, "Hf": 0.6, "Ra": 0.0, "Dy": 0.0}, "threshold_shift_V": -0.777, "largest_force_left_eV_per_angstrom": 1.021, "dopants": {"Dy": {"effective_coordination_number": 5.33, "oxygen_bond_angstrom": 2.242, "share_of_its_oxygens_on_Si": 0.58, "share_of_its_oxygens_on_Hf": 0.67}, "Ra": {"effective_coordination_number": 6.5, "oxygen_bond_angstrom": 2.829, "share_of_its_oxygens_on_Si": 0.43, "share_of_its_oxygens_on_Hf": 0.79}}, "Si_O_Si_bridges": 39, "oxygens_on_one_Si": 17, "O_O_bonds": 0}, "structure_from_the_learned_potentials": {"cell_angstrom": [10.5, 10.5, 28.0], "elements": "O O Si O O Si O Si Si O O O Si O O O O O O O O O O Si O O O O O Si Si O Si Si O O O O Si O O O O Si Si O Si Si Si O O Si Si O Si O O O Si O O O Si O Si O O Si O O O Si O O Hf O O O Hf O Hf O O O O O O Hf O O Hf O O O O O Hf O Hf O Hf O Hf O Hf Hf O Hf Hf Hf O Hf O O Hf O O Hf O Hf O Hf O O O O O O O O Hf Hf O Hf O O O O Hf O Hf O O O Ra Dy O O O O Dy Ra O", "tags": "101110010000011110111100011001100101111000100010100000101101001000011010121221211211122112111121122211222212222121212122112212211112111222211212111111111", "positions_angstrom": [[6.911, 7.351, 11.528], [4.267, 9.809, 8.821], [2.184, 2.562, 10.66], [10.402, 2.9, 13.306], [3.801, 0.483, 14.822], [1.011, 0.326, 6.774], [6.202, 9.382, 6.9], [8.068, 0.325, 11.977], [4.406, 6.244, 7.242], [1.91, 1.123, 5.672], [3.037, 5.492, 7.633], [6.726, 3.792, 5.213], [10.164, 8.204, 6.661], [1.274, 6.56, 9.77], [8.714, 3.416, 11.42], [1.522, 3.341, 15.572], [6.52, 3.716, 9.919], [7.624, 4.59, 7.631], [2.464, 9.73, 10.776], [7.047, 1.42, 11.273], [0.59, 2.377, 10.625], [2.994, 1.498, 9.783], [8.337, 10.475, 7.891], [10.288, 6.881, 9.202], [7.386, 8.302, 8.939], [2.216, 4.022, 9.554], [8.169, 9.501, 11.092], [5.408, 3.419, 7.494], [9.9, 5.67, 8.196], [3.356, 9.862, 15.868], [6.17, 7.861, 12.922], [10.489, 1.35, 7.479], [3.357, 1.663, 6.199], [1.962, 5.413, 10.653], [8.288, 2.269, 6.559], [1.037, 4.865, 11.789], [3.465, 5.734, 11.192], [0.415, 5.455, 14.29], [7.89, 8.061, 10.463], [9.252, 4.658, 5.709], [2.946, 2.609, 7.48], [0.332, 9.541, 6.048], [2.754, 8.713, 14.943], [2.288, 4.052, 7.808], [7.985, 3.82, 6.241], [8.599, 2.178, 9.195], [7.666, 2.677, 10.422], [4.647, 9.438, 7.28], [2.834, 10.398, 9.382], [0.233, 6.815, 6.026], [1.908, 10.267, 7.998], [6.268, 4.406, 8.484], [8.918, 1.454, 7.797], [4.84, 5.424, 5.876], [10.011, 2.467, 11.836], [10.433, 8.205, 8.275], [2.572, 7.598, 12.754], [2.998, 5.439, 13.928], [7.622, 9.087, 7.554], [9.214, 7.112, 10.377], [4.16, 0.255, 6.427], [5.475, 5.844, 8.451], [0.818, 7.771, 17.918], [4.175, 7.852, 7.033], [10.364, 5.351, 6.664], [8.543, 8.26, 6.501], [1.026, 4.237, 6.807], [3.603, 6.331, 12.723], [5.309, 9.202, 12.73], [4.233, 2.712, 5.283], [9.547, 0.924, 11.887], [5.255, 3.833, 5.898], [7.291, 5.934, 16.944], [6.633, 0.688, 22.727], [8.626, 2.383, 18.915], [6.636, 4.188, 22.737], [1.381, 0.686, 22.728], [4.868, 7.819, 19.119], [2.677, 9.429, 22.358], [4.606, 9.348, 16.885], [8.708, 5.744, 18.505], [9.403, 2.436, 20.968], [7.523, 0.726, 18.5], [6.63, 3.65, 15.537], [9.679, 2.376, 17.193], [9.074, 7.688, 22.78], [6.681, 5.935, 20.775], [8.828, 9.329, 14.828], [1.714, 2.098, 17.966], [6.678, 9.438, 20.77], [3.538, 5.992, 18.815], [7.888, 9.241, 16.656], [10.477, 9.179, 17.746], [4.261, 0.74, 19.185], [6.682, 2.444, 20.773], [10.003, 4.096, 19.198], [5.917, 4.35, 17.193], [1.429, 5.932, 20.775], [2.68, 2.432, 22.361], [6.633, 7.689, 22.729], [8.555, 9.535, 18.657], [2.302, 4.558, 18.313], [7.929, 9.435, 22.354], [4.149, 9.431, 20.968], [0.015, 0.686, 21.254], [7.93, 2.434, 22.358], [10.046, 0.216, 15.543], [7.93, 5.935, 22.36], [2.678, 5.93, 22.363], [0.015, 7.685, 21.254], [3.823, 7.682, 22.785], [1.369, 7.138, 14.531], [3.828, 4.18, 22.787], [10.223, 8.153, 14.155], [5.264, 7.682, 21.258], [10.349, 7.095, 19.022], [4.152, 5.932, 20.975], [1.601, 3.915, 13.676], [1.381, 7.682, 22.73], [0.018, 4.185, 21.258], [4.738, 4.299, 19.21], [3.636, 9.416, 18.743], [9.074, 0.682, 22.779], [9.401, 9.436, 20.962], [5.138, 6.604, 13.138], [3.822, 0.677, 22.781], [1.432, 2.442, 20.774], [2.313, 7.811, 18.657], [7.454, 3.962, 18.509], [10.033, 0.676, 19.139], [0.458, 0.676, 17.228], [5.269, 4.184, 21.262], [2.36, 10.193, 17.151], [3.475, 2.623, 18.733], [4.646, 2.696, 17.2], [4.154, 2.435, 20.974], [1.428, 9.433, 20.771], [9.077, 4.183, 22.781], [5.263, 0.682, 21.255], [7.794, 7.705, 18.803], [0.669, 3.889, 17.241], [1.385, 4.185, 22.736], [7.796, 0.037, 13.547], [9.402, 5.935, 20.971], [8.393, 5.159, 14.329], [6.224, 7.719, 17.18], [2.701, 2.777, 12.153], [7.2, 7.895, 14.197], [1.182, 7.081, 16.534], [9.759, 5.278, 16.924], [3.266, 9.699, 12.802], [6.264, 1.175, 15.61], [4.628, 5.999, 17.172]]}, "structure_after_r2SCAN": {"cell_angstrom": [10.5, 10.5, 28.0], "elements": "O O Si O O Si O Si Si O O O Si O O O O O O O O O O Si O O O O O Si Si O Si Si O O O O Si O O O O Si Si O Si Si Si O O Si Si O Si O O O Si O O O Si O Si O O Si O O O Si O O Hf O O O Hf O Hf O O O O O O Hf O O Hf O O O O O Hf O Hf O Hf O Hf O Hf Hf O Hf Hf Hf O Hf O O Hf O O Hf O Hf O Hf O O O O O O O O Hf Hf O Hf O O O O Hf O Hf O O O Ra Dy O O O O Dy Ra O", "tags": "101110010000011110111100011001100101111000100010100000101101001000011010121221211211122112111121122211222212222121212122112212211112111222211212111111111", "positions_angstrom": [[6.962, 7.3, 11.529], [4.267, 9.809, 8.821], [2.18, 2.529, 10.599], [10.384, 2.93, 13.197], [3.61, 0.52, 14.374], [1.011, 0.326, 6.774], [6.202, 9.382, 6.9], [8.036, 0.322, 11.877], [4.406, 6.244, 7.242], [1.91, 1.123, 5.672], [3.037, 5.492, 7.633], [6.726, 3.792, 5.213], [10.164, 8.204, 6.661], [1.263, 6.524, 9.783], [8.697, 3.437, 11.363], [1.348, 2.642, 15.392], [6.498, 3.728, 9.918], [7.624, 4.59, 7.631], [2.336, 9.664, 10.672], [7.003, 1.415, 11.199], [0.587, 2.359, 10.555], [3.01, 1.464, 9.751], [8.337, 10.475, 7.891], [10.288, 6.881, 9.202], [7.386, 8.302, 8.939], [2.185, 4.0, 9.538], [8.182, 9.492, 11.022], [5.408, 3.419, 7.494], [9.9, 5.67, 8.196], [3.232, 9.983, 15.529], [6.135, 7.794, 12.878], [10.489, 1.35, 7.479], [3.357, 1.663, 6.199], [1.946, 5.384, 10.681], [8.288, 2.269, 6.559], [1.043, 4.886, 11.863], [3.497, 5.592, 11.126], [0.661, 5.16, 14.678], [7.89, 8.04, 10.451], [9.252, 4.658, 5.709], [2.946, 2.609, 7.48], [0.332, 9.541, 6.048], [2.579, 8.758, 14.73], [2.288, 4.052, 7.808], [7.985, 3.82, 6.241], [8.599, 2.178, 9.195], [7.64, 2.682, 10.393], [4.647, 9.438, 7.28], [2.819, 10.376, 9.355], [0.233, 6.815, 6.026], [1.908, 10.267, 7.998], [6.268, 4.406, 8.484], [8.918, 1.454, 7.797], [4.84, 5.424, 5.876], [9.993, 2.475, 11.748], [10.433, 8.205, 8.275], [2.63, 7.404, 12.691], [3.072, 5.194, 13.847], [7.622, 9.087, 7.554], [9.213, 7.101, 10.362], [4.16, 0.255, 6.427], [5.475, 5.844, 8.451], [0.778, 8.079, 17.633], [4.175, 7.852, 7.033], [10.364, 5.351, 6.664], [8.543, 8.26, 6.501], [1.026, 4.237, 6.807], [3.66, 6.133, 12.678], [5.252, 9.089, 12.572], [4.233, 2.712, 5.283], [9.502, 0.947, 11.785], [5.255, 3.833, 5.898], [7.201, 6.114, 16.584], [6.513, 0.928, 22.316], [8.572, 2.598, 18.487], [6.516, 4.428, 22.325], [1.262, 0.926, 22.316], [4.827, 8.03, 18.689], [2.557, 9.669, 21.947], [4.554, 9.526, 16.443], [8.579, 5.99, 18.151], [9.283, 2.676, 20.556], [7.453, 0.941, 18.116], [6.612, 3.781, 15.191], [9.574, 2.617, 16.741], [8.955, 7.928, 22.368], [6.561, 6.175, 20.364], [8.972, 9.396, 14.584], [1.598, 2.351, 17.826], [6.558, 9.678, 20.358], [3.501, 6.245, 18.329], [7.917, 9.539, 16.265], [10.48, 9.462, 17.27], [4.267, 0.986, 18.777], [6.562, 2.685, 20.362], [9.962, 4.323, 18.763], [5.858, 4.554, 16.771], [1.31, 6.172, 20.364], [2.56, 2.672, 21.95], [6.514, 7.929, 22.317], [8.549, 9.788, 18.247], [2.254, 4.828, 17.761], [7.809, 9.675, 21.942], [4.03, 9.671, 20.556], [-0.104, 0.926, 20.842], [7.81, 2.674, 21.946], [10.252, 0.276, 14.981], [7.81, 6.175, 21.949], [2.559, 6.17, 21.951], [-0.105, 7.925, 20.843], [3.703, 7.922, 22.374], [1.397, 7.011, 14.424], [3.708, 4.421, 22.376], [10.214, 7.929, 14.036], [5.144, 7.923, 20.846], [10.228, 7.458, 18.686], [4.032, 6.173, 20.563], [1.684, 3.664, 13.707], [1.262, 7.922, 22.319], [-0.101, 4.426, 20.846], [4.652, 4.558, 18.785], [3.638, 9.655, 18.358], [8.954, 0.923, 22.367], [9.281, 9.676, 20.55], [5.173, 6.483, 13.081], [3.702, 0.917, 22.369], [1.312, 2.682, 20.363], [2.262, 8.119, 18.374], [7.377, 4.174, 18.139], [9.965, 0.923, 18.702], [0.496, 1.054, 16.695], [5.149, 4.425, 20.85], [2.361, 10.478, 16.817], [3.418, 2.856, 18.327], [4.512, 2.94, 16.748], [4.035, 2.675, 20.562], [1.308, 9.673, 20.36], [8.958, 4.423, 22.37], [5.144, 0.923, 20.844], [7.706, 7.968, 18.338], [0.573, 4.159, 16.807], [1.265, 4.425, 22.324], [7.739, 0.038, 13.424], [9.282, 6.175, 20.56], [8.442, 5.238, 14.063], [6.245, 7.952, 16.628], [2.705, 2.725, 12.082], [7.096, 7.9, 14.19], [1.206, 7.197, 16.373], [9.649, 5.582, 16.605], [3.207, 9.561, 12.63], [6.108, 1.28, 15.324], [4.569, 6.236, 16.692]]}, "notes_on_the_results": {"known_limit": "Where our DFT code holds a lanthanide's 4f shell in the core, it uses pslibrary's PAW files with an added f projector. That projector was set by agreement with VASP, so a repeat in VASP isn't wholly independent. "}, "run_times": ["melt and quench of 2 cells with the learned potential PET-MAD, 64 runs (153 atoms): 2,595 to 5,361 s each on 4 vCPUs (AMD EPYC, Intel Xeon).", "r²SCAN relaxation in our DFT code, 128 runs (153 atoms): 208 to 2,687 s each on 16 vCPUs (AMD EPYC, Intel Xeon).", "HSE06 single point in our DFT code, 4 runs (153 atoms): 413 to 945 s each on 16 vCPUs (AMD EPYC, Intel Xeon)."]}